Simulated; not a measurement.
{"formula": "Cs2KInSb2", "space_group": "Ibam", "property": "spin–orbit splittings at the band edges", "method": {"name": "r²SCAN with spin–orbit coupling", "program": "dft", "known_error": "In our tests on 11 semiconductors with no atom heavier than tellurium, r²SCAN's split-off energies were typically 5% under the measured ones (in Carrier and Wei, arXiv:cond-mat/0403409), while its gaps are usually too narrow, and its spin splittings have had only one test against measurement (Sakano et al., arXiv:1205.3005)."}, "notes": ["The bands, and so the gap, were made self-consistent with spin–orbit coupling, with no atom moved.", "The crystal has an inversion, which with time reversal keeps every level twofold, so no band's spins are split.", "Coordinates of k are in the reciprocal axes of the conventional cell.", "The remaining notes are on the crystal's structure and ground state.", "The gap in r²SCAN+rVV10 is typically 20 to 30% too narrow, by our tests.", "With spin–orbit coupling a gap in r²SCAN+rVV10 is usually too narrow, so it needn't be nearer the real one than the gap without."], "structure": {"cell": {"a": 7.949, "b": 16.769, "c": 7.561}, "sites": [["Cs", "8j", 0.2542, 0.3292, 0], ["K", "4a", 0, 0, 0.25], ["In", "4b", 0.5, 0, 0.25], ["Sb", "8j", 0.1963, 0.5955, 0]], "relaxed_in": "r²SCAN+rVV10", "starting_structure": "a calculated one from the Open Quantum Materials Database"}, "values": {"r²SCAN_gap_without_the_coupling_eV": 1.27, "r²SCAN_gap_with_the_coupling_eV": 1.16, "valence_top_at": "zone-boundary point k = (0, 1, 0)", "conduction_bottom_at": "near k = (0, 0.98, 0.35)", "valence_spin_splitting_meV": 0, "valence_spin_splitting_coefficient_α_eV_Å": 0, "conduction_spin_splitting_meV": 0, "conduction_spin_splitting_coefficient_α_eV_Å": 0}, "ground_state": {"method": "r²SCAN+rVV10", "program": "dft", "energy_above_hull_meV_per_atom": 0, "magnetic_order": "none"}, "notes_on_the_results": {"notes": ["Without the coupling, neither edge is a threefold level that lies clear of the other bands, so no split-off energy is given."]}, "run_times": {"this_property": ["r²SCAN single point, 2 runs (12 atoms): 10 s (75 k-points) and 14 s (3×3×3 k-mesh) on 4 vCPUs.", "r²SCAN single point with band energies, 2 runs (12 atoms, 3×3×3 k-mesh): 6 s (bands at 45 k-points) and 7 s (bands at 46 k-points) on 16 vCPUs (AMD EPYC).", "r²SCAN+SOC single point with band energies (12 atoms, 3×3×3 k-mesh, with a search for the band edges over many further k-points): 16 s on 16 vCPUs (AMD EPYC).", "Together these used 9.3 vCPU-minutes."]}}